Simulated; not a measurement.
{"formula": "La2Pd2Ga3", "space_group": "C2/m", "property": "optical response and colour of a metal", "method": {"name": "r²SCAN", "program": "dft", "known_error": "In our tests on 21 metals, its reflectance near 633 nm missed the measured one by 4 percentage points in the median, but by 19 to 28 in copper, TiN and AuAl₂, and in an earlier test by 38 in VN."}, "notes": ["The spectrum is that of independent particles, without local fields or spin–orbit coupling. The free electrons' damping isn't calculated, but taken as 0.1 eV. The transitions between bands are smeared by 0.1 eV, and their lifetimes, which would smooth peaks and dips, are left out.", "A reflectance is a flat surface's at normal incidence, and the colour is that of its mirror reflection in daylight. They and ε are means over polarisations. The film is free-standing and has that mean ε, and the sunlight is AM1.5G. The sphere is far smaller than the wavelength, and a value for a range is a mean over photon energy.", "r²SCAN misplaces the f levels of La, so the transitions from or to them are unreliable.", "The lowest plasmon is taken as the first energy at which ε₁ rises through zero with an ε₂ under 2, or under 5 if that zero is sharp. The strongest peak of energy loss can lie far higher. Over 8 eV ε₁ often grazes zero, so the plasmon can be many eV wide, and another zero could have counted. Its energy hasn't been tested against measurement."], "structure": {"cell": {"a": 10.51, "b": 4.466, "c": 6.875, "beta": 115.49}, "sites": [["La", "4i", 0.352, 0, 0.2272], ["Pd", "4i", 0.3649, 0, 0.7744], ["Ga", "2a", 0, 0, 0], ["Ga", "4i", 0.1192, 0, 0.431]], "relaxed_in": "r²SCAN", "starting_structure": "a calculated one from the Alexandria database"}, "values": {"unscreened_plasma_energy_of_free_electrons_eV": 3.83, "least_unscreened_plasma_energy_over_polarisations_eV": 3.41, "polarisation_of_plasmon_and_onset": "in the direction in which the crystal conducts best", "lowest_plasmon_eV": 12.91, "interband_onset_eV": null, "reflectance_percent": {"450 nm": 53, "550 nm": 57, "633 nm": 60, "650 nm": 61}, "permittivity_at_633_nm": {"ε1": -6.3, "ε2": 19}, "interband_ε2": {"0.5 eV": 80, "0.75 eV": 55, "1 eV": 43, "1.25 eV": 34, "1.5 eV": 29, "2 eV": 19, "3 eV": 10, "5 eV": 8.0}, "plasmonic_quality_−ε1/ε2_at_633_nm": 0.33, "colour_CIELAB": {"L*": 80, "a*": 0, "b*": 4, "C*": 4}, "sunlight_absorbed_by_an_opaque_piece_percent": 38, "daylight_through_a_10_nm_film_percent": 25, "width_of_hyperbolic_range_eV": 0.0, "absorption_of_a_small_sphere_in_water_um2_per_um3": {"400 to 700 nm": 19, "700 to 1350 nm": 4.6}, "mean_interband_ε2_from_800_to_2500_nm": 46}, "ground_state": {"method": "r²SCAN", "program": "dft", "energy_above_hull_meV_per_atom": 83, "magnetic_order": "none"}, "notes_on_the_results": {"notes": ["The free electrons' plasma energy is 3.83 eV (4.3 at 17° from c, 3.7 along b and 3.4 at 42° from a). The plasmon is given for light polarised in the direction in which the crystal conducts best. That polarisation's ε₁ first rises through zero at 2.85 eV, but with an ε₂ of 9.9 that is too damped to count as a plasmon. The lowest zero that is sharp, or has little loss, is the plasmon at 12.91 eV.", "For light polarised in the direction in which the crystal conducts best, the ε₂ of the transitions between bands is already over 1 at 0.3 eV, the lowest energy that is looked at, so no onset is given. A clear window, in which it stays under 1 just above the plasmon, is looked for only where the plasmon lies under 5 eV.", "At 633 nm, depending on the polarisation, the reflectance runs from 54 to 64%, a contrast of 9 points by the unrounded values.", "The absorption of a small sphere of it in water has no strong, clear peak between 0.5 and 5 eV, but rises to 64 μm² per μm³ by 5 eV. The sphere's plasmon needs ε₁ near −3.5 and a small ε₂.", "From 3.71 eV to 4.61 eV, ε₁ is negative for one polarisation and positive for another, and that is the widest of several such stretches. But to count as hyperbolic it has to be larger in size than ε₂ in both, and no such range is 0.05 eV wide. Within that stretch it comes nearest at 4.48 eV, where ε is −1.9 + 8.2i perpendicular to the ab plane and 0.54 + 9.4i along b."]}, "run_times": {"this_property": ["r²SCAN single point with independent-particle optics (7 atoms, 480 k-points, 240-point k-mesh for the optics, 126 bands, k·p interpolation between the k-points): 2.0 min on 4 vCPUs (AMD EPYC)."]}}